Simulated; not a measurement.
{"formula": "Ti2WO6", "space_group": "C2/m", "property": "Bader charges", "method": {"name": "r²SCAN+U (U = 1.4 eV on Ti and 3 eV on W), with Bader's analysis of the density", "program": "our DFT code", "known_error": "In our tests on over 100 crystals, our DFT code's and VASP's mean charges of an element differed by 0.01 e in the median, and by about 0.3 e at most, in perchlorates, where our DFT code's match a calculation with all the electrons."}, "notes": ["A Bader charge is not an oxidation state: in a salt it's usually smaller, and in an alloy it also counts how the atoms share the space.", "Our own script averages the atoms' charges, and gives any maximum of the density on a bond between two like atoms of a non-metal or metalloid to those atoms.", "The values leave out spin–orbit coupling.", "The remaining notes are on the crystal's structure and ground state.", "The gap in r²SCAN+U may be too narrow, but a U on Mo or W can also open a gap in a crystal that is really a metal.", "The magnetic orders were compared without spin–orbit coupling, which is strong on W, and can change which is lowest.", "r²SCAN+U can choose the wrong magnetic order, or give one to a crystal that really has none.", "With a U, an order of the d orbitals can distort a crystal far more than it really does."], "caution": "The crystal's structure or ground state is in some doubt; see the notes after the results.", "structure": {"cell": {"a": 5.029, "b": 8.639, "c": 4.423, "beta": 90.74}, "sites": [["Ti", "4g", 0, 0.3354, 0], ["W", "2c", 0, 0, 0.5], ["O", "4i", 0.3442, 0, 0.2352], ["O", "8j", 0.166, 0.1675, 0.7626]], "relaxed_in": "r²SCAN+U (U = 1.4 eV on Ti and 3 eV on W)", "starting_structure": "a calculated one from the Alexandria database"}, "values": {"mean_charges_e": {"Ti": 2.36, "W": 2.62, "O": -1.22}, "mean_basin_volumes_Å3": {"Ti": 6.8, "W": 11.1, "O": 11.9}}, "ground_state": {"method": "r²SCAN+U", "program": "our DFT code", "energy_above_hull_meV_per_atom": 56, "magnetic_order": "ferromagnetic"}, "notes_on_the_results": {"notes": ["The remaining notes are on the crystal's structure and ground state.", "The crystal's structure is within 0.1 Å of space group P-31m.", "The crystal's relaxation began in space group P-31m with 9 atoms in the primitive cell, and didn't keep that symmetry.", "One compound that might be among its lowest competing phases, W₈O₂₁ (from the Materials Project, space group Pbam, with 116 atoms in its primitive cell), went uncalculated, so the energy above the hull may be too low.", "The gap depends on the magnetic order: on the k-points of the final runs in r²SCAN+U, an order with opposed spins at +1.7 meV per W has a gap about 0.5 eV wider than the given order's."]}, "run_times": {"this_property": ["Our DFT code, r²SCAN+U single point with Bader charges (9 atoms, 448 k-points, spin-polarised): 24 s on 16 vCPUs (AMD EPYC)."]}}